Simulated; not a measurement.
{"property": "binding energies and charge levels of a defect pair", "host": "rhombohedral LaAlO₃", "formula": "LaAlO3", "space_group": "R-3c", "defect": "F on a site of O next to Mg on a site of Al", "symbol": "F_O–Mg_Al", "method": "The defects' values and the gaps are calculated by DFT, and not measured. The main ones are the hybrid HSE06's, with PBE0's and r²SCAN's beside them where those were obtained. The program is the DFT code, a plane-wave PAW code, at 420 eV, with one mean-value k-point in each supercell. In every functional the cell is held at r²SCAN's lattice, and the host's sites and the distances between them are r²SCAN's. At each charge r²SCAN relaxed many starts in the small cell (sites, bonds made or broken, spins and random moves), and the best of those in the main cell. HSE06 then relaxed the best few at the charges that might be stable, with further starts where a carrier might settle on one atom. PBE0, whose gap is wider, relaxed HSE06's lowest states again. Charged cells have Kumagai and Oba's correction (Phys. Rev. B 89, 195205), by our own code, with the static permittivity. Band edges are the perfect crystal's in the same functional, a hybrid's from a coarse mesh plus r²SCAN's change to a fine one, and they aren't shifted to the measured gap. A hybrid's band edges have the atoms where its own relaxed perfect supercell has them. As a check of the size, r²SCAN's lowest structures were relaxed again in the large cell. There is no spin–orbit coupling, dispersion term or vibrational energy. Each run's spin is collinear and fixed. Open shells with no net spin were tried only on dangling bonds in a covalent crystal, or where some moments had turned over by themselves. Holes on separate anions were mostly tried only with parallel spins, so their net spin is undecided.", "known_error": "Against 60 measured levels of pairs, most of them in Si and none a deep one in an oxide, this method's HSE06 missed by 0.09 eV on average and by at most 0.42, so close levels or spins may be in the wrong order, and 14 of the 60 came out metastable or at or beyond a band's edge. Against 18 measured binding energies HSE06 missed by 0.21 eV on average and by at most 0.74, nearly always binding too strongly. Other functionals' values weren't checked against measurements. Levels in wide-gap oxides and nitrides are probably less sure, since they move with the share of exact exchange. The large cell moved about 95% of r²SCAN's levels and bindings by 0.09 eV or less, though it tends to move a layered host's further. Searching 61 defects again, with three times the random moves, found a lower state in HSE06 for 5 of them, by 0.2 to 0.5 eV, and at 7 of 183 stable charges.", "definitions": "The two parts are nearest neighbours of their kinds of site, and an interstitial lies beside its partner or on an atom beside it. A binding energy is the separate parts' energy less the pair's, so it's positive where they attract. At a fixed charge the parts share it in the cheapest way that their counted states allow, which may leave a hole (h⁺) or an electron (e⁻) to the crystal. At a given Fermi level each has its own stable charge, and electrons come and go at that level. A neutral defect is the lowest of its neutral state and its charged ones with their carriers given to the crystal, at the band's edge or self-trapped. Each charge has the lowest sites, shape and spin that were found for it, so a level may join states on unlike sites. Levels are thermodynamic. Stable charges, structures and unlabelled values are HSE06's. A level at or just beyond an edge is of a localised state, and may lie inside the real gap, above all where HSE06's is too narrow. Another functional's values are for the same charges, from its own valence band, and may lie outside its own gap. They're left out where no such state was obtained in it, or its lowest isn't counted. A state isn't counted if a carrier has over 30% of its weight spread on the far half of the atoms, so shallow, hydrogen-like levels are missing, and such a donor or acceptor shows as charged across the gap. Nor is one in which the host breaks down at an extreme charge, by joining its anions with more holes than the parts bring or by further atoms leaving their sites, though most that have a milder charge's shape do count, as do most pairs with v_O at +2. Such states weren't searched in full. A state's energy is its cell's less the perfect cell's, with its electrons exchanged at the valence band's top and no reservoir for its atoms. Its nearest atoms are in Å from its middle. An atom's moment is the spin in its share of the cell, which can be a neighbour's dangling bond's. A small v is a vacancy.", "notes_with_values_in_HSE06_unless_they_name_another_method": ["Some of these results are doubtful; see the notes after them."], "band_gap_eV": {"HSE06": 5.46, "PBE0": 6.2, "r2SCAN": 4.4}, "binding_energies": {"at_fixed_charge": [{"reaction": "F_O(+1) + Mg_Al(+1) → F_O–Mg_Al(+2)", "binding_eV": {"HSE06": 0.21, "PBE0": 0.21}}, {"reaction": "F_O(+1) + Mg_Al(0) → F_O–Mg_Al(+1)", "binding_eV": {"HSE06": 0.33, "PBE0": 0.33}}, {"reaction": "F_O(+1) + Mg_Al(-1) → F_O–Mg_Al(0)", "binding_eV": {"HSE06": 0.41, "PBE0": 0.41, "r2SCAN": 0.41, "r2SCAN_in_the_large_cell": 0.41}}], "by_fermi_level_in_HSE06": [{"fermi_level": "the valence band's top", "reaction": "F_O(+1) + Mg_Al(+2) + e⁻ → F_O–Mg_Al(+2)", "binding_eV": {"HSE06": 0.08}}, {"fermi_level": "mid-gap", "reaction": "F_O(+1) + Mg_Al(-1) → F_O–Mg_Al(0)", "binding_eV": {"HSE06": 0.41}}, {"fermi_level": "the conduction band's bottom", "reaction": "F_O(+1) + Mg_Al(-1) → F_O–Mg_Al(0)", "binding_eV": {"HSE06": 0.41}}], "between_neutral_defects_in_HSE06": {"binding_eV": {"HSE06": 5.58}, "with_their_carriers_in_the_crystal": ["F_O(+1)"]}, "further_apart_in_r2SCAN": {"charge": 0, "about": "Some pairings beyond nearest neighbours, on the nearest pair's kinds of site, each relaxed once at its spin, with no search. A negative energy means that it's bound more strongly.", "pairings": [{"sites_apart_Å": 4.14, "energy_above_the_nearest_pair_eV": {"r2SCAN": 0.27}}, {"sites_apart_Å": 4.34, "energy_above_the_nearest_pair_eV": {"r2SCAN": 0.26}}, {"sites_apart_Å": 4.35, "energy_above_the_nearest_pair_eV": {"r2SCAN": 0.26}}]}}, "stable_charges_in_HSE06": [2, 1, 0], "charge_transition_levels": [{"transition": "(+2/+1)", "above_valence_band_eV": {"HSE06": 0.09, "PBE0": 0.46}, "below_conduction_band_in_HSE06_eV": 5.37}, {"transition": "(+1/0)", "above_valence_band_eV": {"HSE06": 0.21, "PBE0": 0.58}, "below_conduction_band_in_HSE06_eV": 5.25}], "parts_alone": {"F_O": {"stable_charges_in_HSE06": [1], "charge_transition_levels": []}, "Mg_Al": {"stable_charges_in_HSE06": [2, 1, 0, -1], "charge_transition_levels": [{"transition": "(+2/+1)", "above_valence_band_eV": {"HSE06": 0.13, "PBE0": 0.5}, "below_conduction_band_in_HSE06_eV": 5.34}, {"transition": "(+1/0)", "above_valence_band_eV": {"HSE06": 0.21, "PBE0": 0.58}, "below_conduction_band_in_HSE06_eV": 5.25}, {"transition": "(0/-1)", "above_valence_band_eV": {"HSE06": 0.3, "PBE0": 0.67}, "below_conduction_band_in_HSE06_eV": 5.17}]}}, "states": [{"method": "HSE06", "charge": 2, "stable_for_fermi_levels_eV": [0.0, 0.09], "net_spin_μB": 2, "structure": "One F lies on a 6-fold site of O, with 1 Al at 1.95 Å, 1 Mg at 2.01 Å and 3 La at 2.56 to 2.81 Å. One Mg lies on a 6-fold site of Al, with 5 O at 1.95 to 2.07 Å and 1 F at 2.01 Å. Those two atoms are 2.01 Å apart. Its largest moments, in μB, are 0.48 on O, 0.44 on O, 0.43 on O and 0.40 on O.", "energy_eV": {"HSE06": -1626.457}, "of_which_Kumagai_Oba_correction_eV": 0.239, "nearest_atoms": ["F -0.76 -0.28 0.59", "Mg 0.76 0.28 -0.59", "Al -2.04 -1.30 1.66", "O 2.29 0.87 -1.66", "O 0.48 -1.37 -1.63", "O -0.57 1.31 -1.62", "O 1.02 1.90 0.67", "O 1.91 -0.78 0.77", "La -2.05 1.93 0.50", "O -2.13 0.26 2.72", "O -0.54 -1.88 2.65", "O -3.36 -0.59 0.53", "O -1.77 -2.73 0.44", "La 0.73 0.32 2.81", "La -1.99 -1.28 -1.74", "La 0.70 -2.91 0.45", "La 0.73 0.30 -3.84", "La 3.44 -1.30 -1.72", "La 0.73 3.43 -1.71", "La 3.51 1.89 0.46", "O -0.56 2.47 2.68", "O 2.12 -2.15 2.62", "O 2.12 2.68 2.60"], "next_state_found": {"method": "HSE06", "higher_by_eV": {"HSE06": 0.08}, "net_spin_μB": 2, "structure": "One F lies on a 6-fold site of O, with 1 Al at 1.94 Å, 1 Mg at 2.03 Å and 2 La at 2.56 to 2.78 Å. One Mg lies on a 6-fold site of Al, with 5 O at 1.95 to 2.05 Å and 1 F at 2.03 Å. Those two atoms are 2.03 Å apart. Its largest moments, in μB, are 0.52 on O, 0.50 on O, 0.36 on O and 0.27 on O."}}, {"method": "HSE06", "charge": 1, "stable_for_fermi_levels_eV": [0.09, 0.21], "net_spin_μB": 1, "structure": "One F lies on a 6-fold site of O, with 1 Al at 1.93 Å, 1 Mg at 2.02 Å and 3 La at 2.58 to 2.77 Å. One Mg lies on a 6-fold site of Al, with 5 O at 1.95 to 2.10 Å and 1 F at 2.02 Å. Those two atoms are 2.02 Å apart. Its largest moments, in μB, are 0.47 on O and 0.41 on O.", "energy_eV": {"HSE06": -1626.365}, "of_which_Kumagai_Oba_correction_eV": 0.069, "nearest_atoms": ["F -0.76 -0.32 0.58", "Mg 0.76 0.32 -0.58", "Al -2.02 -1.29 1.68", "O 2.29 0.87 -1.66", "O -0.60 1.29 -1.64", "O 0.96 1.88 0.62", "O 0.49 -1.34 -1.64", "O 1.93 -0.79 0.75", "La -1.98 1.94 0.51", "O -2.13 0.31 2.69", "O -3.34 -0.63 0.51", "O -0.52 -1.83 2.70", "O -1.73 -2.76 0.51", "La 0.77 0.37 2.79", "La -1.98 -1.26 -1.72", "La 0.71 -2.91 0.47", "La 0.74 0.30 -3.82", "La 0.73 3.39 -1.65", "La 3.43 1.90 0.53", "La 3.45 -1.28 -1.70", "O 2.13 -2.13 2.64"], "next_state_found": {"method": "HSE06", "higher_by_eV": {"HSE06": 0.06}, "net_spin_μB": 1, "structure": "One F lies on a 6-fold site of O, with 1 Al at 1.94 Å, 1 Mg at 2.03 Å and 3 La at 2.57 to 2.76 Å. One Mg lies on a 6-fold site of Al, with 5 O at 1.97 to 2.03 Å and 1 F at 2.03 Å. Those two atoms are 2.03 Å apart. Its largest moments, in μB, are 0.49 on O and 0.35 on O."}}, {"method": "HSE06", "charge": 0, "stable_for_fermi_levels_eV": [0.21, 5.46], "net_spin_μB": 0, "structure": "One F lies on a 6-fold site of O, with 1 Al at 1.93 Å, 1 Mg at 2.03 Å and 3 La at 2.58 to 2.76 Å. One Mg lies on a 6-fold site of Al, with 5 O at 1.95 to 1.99 Å and 1 F at 2.03 Å. Those two atoms are 2.03 Å apart.", "energy_eV": {"HSE06": -1626.151}, "of_which_Kumagai_Oba_correction_eV": 0, "nearest_atoms": ["F -0.77 -0.32 0.58", "Mg 0.77 0.32 -0.58", "Al -2.02 -1.29 1.69", "O 2.25 0.93 -1.70", "O 0.93 1.89 0.63", "O 1.99 -0.72 0.61", "O -0.61 1.31 -1.63", "O 0.46 -1.31 -1.67", "La -1.99 1.94 0.52", "O -2.14 0.31 2.68", "O -0.50 -1.81 2.70", "O -3.36 -0.64 0.53", "O -1.73 -2.76 0.54", "La -1.98 -1.26 -1.71", "La 0.77 0.34 2.77", "La 0.77 -2.83 0.53", "La 0.73 0.31 -3.80", "La 3.39 1.85 0.53", "La 3.41 -1.24 -1.63", "La 0.72 3.39 -1.63"]}], "search": {"charges_tried": [-2, -1, 0, 1, 2], "r2SCAN_relaxations_in_the_small_cell": 193, "r2SCAN_relaxations_in_the_main_cell": 8, "HSE06_relaxations": 9}, "host_crystal": {"lattice": "relaxed in r²SCAN", "primitive_cell_Å": ["-2.6840 1.5496 4.3700", "-2.6840 -1.5496 -4.3700", "0.0000 -3.0992 4.3700"], "atoms_Å": ["La -2.6840 -1.5496 -1.0925", "La -2.6840 -1.5496 5.4625", "Al 0.0000 0.0000 0.0000", "Al -2.6840 -1.5496 2.1850", "O -2.8458 0.0000 3.2775", "O -2.5221 -3.0992 1.0925", "O -3.9450 -2.4646 3.2775", "O -1.4229 -0.6346 1.0925", "O -1.2610 -2.1842 3.2775", "O -4.1069 -0.9150 1.0925"], "static_permittivity_in_r2SCAN_xx_yy_zz": [25.7, 25.7, 28.8], "supercells": {"small": {"atoms": 80, "nearest_image_Å": 10.7}, "main": {"atoms": 160, "nearest_image_Å": 13.1, "matrix": [[-1, 1, -1], [-1, 1, 3], [3, 1, -1]], "k_point": [0.23, -0.23, -0.25]}, "large": {"atoms": 330, "nearest_image_Å": 16.1}}}, "notes_on_the_results": {"notes_with_values_in_HSE06_unless_they_name_another_method": ["The search of F_O–Mg_Al went no further than +2, though its parts alone reach +3 in all, so near the valence band a level may be missing and the binding too weak."]}, "run_times": ["search of many r²SCAN relaxations, four at a time, in the small cell, 8 runs (80 atoms): 418 to 1,449 s each on 16 vCPUs (AMD EPYC).", "r²SCAN relaxation, in the main cell, 13 runs: 46 to 363 s each on 8 vCPUs (AMD EPYC, Intel Xeon).", "HSE06 band edges, in the primitive cell (10 atoms): 12 s on 32 vCPUs (AMD EPYC).", "r²SCAN band edges, in the primitive cell, 2 runs (10 atoms): 6 to 11 s each on 32 vCPUs (AMD EPYC).", "HSE06 relaxation, in the main cell, 10 runs: 6 to 28 s each on one H100.", "r²SCAN relaxation, in the large cell, 2 runs: 5 to 6 s each on one H100.", "PBE0 relaxation, in the main cell, 4 runs: 5 to 16 s each on one H100.", "PBE0 band edges, in the primitive cell (10 atoms): 12 s on 32 vCPUs (AMD EPYC).", "HSE06 band edges, in the primitive cell (10 atoms): 35 s on 16 vCPUs (Intel Xeon).", "PBE0 band edges, in the primitive cell (10 atoms): 26 s on 16 vCPUs (Intel Xeon)."]}